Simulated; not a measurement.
{"formula": "MgAgCd2", "space_group": "Pmmn", "property": "optical response and colour of a metal", "method": {"name": "r²SCAN", "program": "dft", "known_error": "In our tests on 21 metals, its reflectance near 633 nm missed the measured one by 4 percentage points in the median, but by 19 to 28 in copper, TiN and AuAl₂, and in an earlier test by 38 in VN."}, "notes": ["The spectrum is that of independent particles, without local fields or spin–orbit coupling. The free electrons' damping isn't calculated, but taken as 0.1 eV. The transitions between bands are smeared by 0.1 eV, and their lifetimes, which would smooth peaks and dips, are left out.", "A reflectance is a flat surface's at normal incidence, and the colour is that of its mirror reflection in daylight. They and ε are means over polarisations. The film is free-standing and has that mean ε, and the sunlight is AM1.5G. The sphere is far smaller than the wavelength, and a value for a range is a mean over photon energy.", "r²SCAN puts the filled d bands of Ag too high, so any transitions from them begin too low, in a true metal by some tenths of an eV.", "The lowest plasmon is taken as the first energy at which ε₁ rises through zero with an ε₂ under 2, or under 5 if that zero is sharp. The strongest peak of energy loss can lie far higher. Over 8 eV ε₁ often grazes zero, so the plasmon can be many eV wide, and another zero could have counted. Its energy hasn't been tested against measurement."], "caution": "The crystal's structure or ground state is in some doubt; see the notes after the results.", "values": {"unscreened_plasma_energy_of_free_electrons_eV": 7.52, "least_unscreened_plasma_energy_over_polarisations_eV": 7.02, "polarisation_of_plasmon_and_onset": "along b", "lowest_plasmon_eV": 8.5, "interband_onset_eV": null, "reflectance_percent": {"450 nm": 80, "550 nm": 78, "633 nm": 75, "650 nm": 73}, "permittivity_at_633_nm": {"ε1": -23, "ε2": 35}, "interband_ε2": {"0.5 eV": 57, "0.75 eV": 20, "1 eV": 14, "1.25 eV": 15, "1.5 eV": 28, "2 eV": 32, "3 eV": 7.6, "5 eV": 1.3}, "plasmonic_quality_−ε1/ε2_at_633_nm": 0.65, "colour_CIELAB": {"L*": 91, "a*": -1, "b*": -2, "C*": 2}, "sunlight_absorbed_by_an_opaque_piece_percent": 23, "daylight_through_a_10_nm_film_percent": 13, "width_of_hyperbolic_range_eV": 0.0, "absorption_of_a_small_sphere_in_water_um2_per_um3": {"400 to 700 nm": 8.1, "700 to 1350 nm": 4.0}, "mean_interband_ε2_from_800_to_2500_nm": 22}, "structure": {"origin_choice": 2, "cell": {"a": 4.838, "b": 6.052, "c": 5.307}, "sites": [["Mg", "2a", 0.25, 0.25, 0.1468], ["Ag", "2b", 0.25, 0.75, 0.1651], ["Cd", "4e", 0.25, 0.5015, 0.6644]], "relaxed_in": "r²SCAN", "starting_structure": "a guess, made by putting other elements into another crystal's structure, and relaxing or resizing it with learned potentials"}, "ground_state": {"method": "r²SCAN", "program": "dft", "energy_above_hull_meV_per_atom": 0, "magnetic_order": "none"}, "notes_on_the_results": {"notes": ["The free electrons' plasma energy is 7.52 eV (7.6 along a, 7.9 along b and 7.0 along c). The plasmon is given for light polarised along b, where the crystal conducts best. That polarisation's ε₁ first rises through zero at 1.47 eV, but with an ε₂ of 24 that is too damped to count as a plasmon. The lowest zero that is sharp, or has little loss, is the plasmon at 8.50 eV.", "Up to 8 eV, the mean ε₂ of the transitions between bands has a local peak of 39 at 1.8 eV. For light polarised along b, the ε₂ of the transitions between bands is already over 1 at 0.3 eV, the lowest energy that is looked at, so no onset is given. A clear window, in which it stays under 1 just above the plasmon, is looked for only where the plasmon lies under 5 eV.", "At 633 nm, depending on the polarisation, it reflects 75% along a, 78% along b and 72% along c, a contrast of 6 points.", "Between 0.5 and 5 eV, a small sphere of it in water absorbs with its most prominent peak at 1.38 eV, where its cross-section for each volume is 7.2 μm² per μm³ and ε is −7.4 + 17i for the polarisation that absorbs most. By 5 eV that cross-section has risen further, to 402. The sphere's plasmon needs ε₁ near −3.5 and a small ε₂.", "From 1.47 eV to 1.60 eV, ε₁ is negative for one polarisation and positive for another. But to count as hyperbolic it has to be larger in size than ε₂ in both, and no such range is 0.05 eV wide. Within that stretch it comes nearest at 1.52 eV, where ε is −5.8 + 38i along a, 2.4 + 30i along b and −0.33 + 27i along c.", "The remaining notes are on the crystal's structure and ground state.", "Learned potentials relaxed some other structures of this formula and put them higher, and DFT didn't calculate them, so one may still be lower."]}, "run_times": {"this_property": ["r²SCAN single point with independent-particle optics (8 atoms, 384 k-points, 192-point k-mesh for the optics, 116 bands, k·p interpolation between the k-points): 2.1 min on 4 vCPUs (Intel Xeon)."]}}